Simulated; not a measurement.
{"formula": "BeSe", "space_group": "P4_2/mnm", "property": "spin–orbit splittings at the band edges", "method": {"name": "r²SCAN with spin–orbit coupling", "program": "dft", "known_error": "In our tests on 11 semiconductors with no atom heavier than tellurium, r²SCAN's split-off energies were typically 5% under the measured ones (in Carrier and Wei, arXiv:cond-mat/0403409), while its gaps are usually too narrow, and its spin splittings have had only one test against measurement (Sakano et al., arXiv:1205.3005)."}, "notes": ["The bands, and so the gap, were made self-consistent with spin–orbit coupling, with no atom moved.", "The crystal has an inversion, which with time reversal keeps every level twofold, so no band's spins are split.", "Coordinates of k are in the reciprocal axes of the conventional cell.", "The remaining notes are on the crystal's structure and ground state.", "The gap in r²SCAN is typically 20 to 30% too narrow, by our tests."], "structure": {"cell": {"a": 6.267, "c": 3.666}, "sites": [["Be", "4f", 0.1691, 0.1691, 0], ["Se", "4g", 0.191, 0.809, 0]], "relaxed_in": "r²SCAN", "starting_structure": "a calculated one from the Alexandria database"}, "values": {"r²SCAN_gap_without_the_coupling_eV": 3.33, "r²SCAN_gap_with_the_coupling_eV": 3.22, "valence_top_at": "Γ", "conduction_bottom_at": "near k = (0, 0, 0.31)", "valence_spin_splitting_meV": 0, "valence_spin_splitting_coefficient_α_eV_Å": 0, "conduction_spin_splitting_meV": 0, "conduction_spin_splitting_coefficient_α_eV_Å": 0}, "measured": ["Measured on BeSe (adamantine, F-43m): band gap 4.3 eV (300 K).", "Measured on BeSe (F-43m): band gap 4.0 eV."], "ground_state": {"method": "r²SCAN", "program": "dft", "energy_above_hull_meV_per_atom": 62, "magnetic_order": "none"}, "notes_on_the_results": {"notes": ["Without the coupling, neither edge is a threefold level that lies clear of the other bands, so no split-off energy is given.", "The remaining notes are on the crystal's structure and ground state.", "The crystal lies 62 meV per atom above another structure of this formula, one from the Materials Project in space group F-43m."]}, "run_times": {"this_property": ["r²SCAN+SOC single point with band energies (8 atoms, 72 k-points, with a search for the band edges over many further k-points): 7 s on 16 vCPUs (AMD EPYC)."]}}